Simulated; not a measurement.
{"formula": "MgHg2Br6", "space_group": "C2/m", "property": "relaxed structure and formation energy", "method": {"name": "r²SCAN+rVV10", "program": "dft", "known_error": "On crystals of molecules or chains in our tests, it missed measured formation enthalpies by 0.07 eV per atom and volumes by 3% on average. Its competing phases and elements may have used any of our builds. Put on one zero, their energies agreed within 0.13 meV per atom in nine of ten, but about one magnetic run in fifty ended in another state."}, "notes": ["The values with spin–orbit coupling rest on a further run, with no atom moved. All the others leave it out.", "The hull is built from a list of measured and predicted phases of these elements, in the same method. Most of those were relaxed by a learned potential and then loosely by DFT, which in a few left the potential's cell as it was.", "A label such as Br1 counts that element's sites, in the structure's order.", "The formation energy is relative to hcp Mg, solid Hg and solid Br₂.", "Our list of phases has no other structure of this formula, so none was compared.", "The gap of a halide in r²SCAN+rVV10 is typically 25 to 35% too narrow, by our tests."], "structure": {"cell": {"a": 6.688, "b": 12.462, "c": 6.689, "beta": 103.31}, "sites": [["Mg", "2a", 0, 0, 0], ["Hg", "4h", 0, 0.15, 0.5], ["Br", "4i", 0.2678, 0, 0.7783], ["Br", "8j", 0.2226, 0.1595, 0.2415]], "relaxed_in": "r²SCAN+rVV10", "before_relaxation": {"source": "a calculated one from the Alexandria database", "space_group": "C2/c", "cell": {"a": 14.705, "b": 14.814, "c": 7.107, "beta": 115.7}, "sites": [["Mg", "4e", 0, 0.1937, 0.25], ["Hg", "8f", 0.2121, 0.414, 0.4116], ["Br", "8f", 0.1028, 0.0953, 0.5658], ["Br", "8f", 0.1182, 0.2769, 0.1407], ["Br", "8f", 0.1457, 0.4243, 0.6969]]}}, "values": {"formation_energy_eV_per_atom": -0.887, "energy_above_hull_meV_per_atom": 45, "cohesive_energy_eV_per_atom": 2.24, "band_gap_eV": 2.43, "gap_is_direct": false, "least_direct_gap_eV": 2.7, "density_g_per_cm3": 5.54, "volume_Å3_per_atom": 30.14, "magnetic_order": "none", "formation_energy_with_spin_orbit_eV_per_atom": -0.882, "band_gap_with_spin_orbit_eV": 2.39, "least_direct_gap_with_spin_orbit_eV": 2.65, "dimensions_of_bonding": 1, "is_polar": false, "nearest_neighbours_Å": {"Hg–Br": 2.53, "Mg–Br": 2.57}, "neighbours": {"Mg": "6 Br (2 at 2.57 and 4 at 2.77 Å) [MgBr₆ octahedron]", "Hg": "6 Br (2 at 2.53, 2 at 2.94 and 2 at 3.25 Å, the nearest two 175° apart)", "Br1": "1 Mg at 2.57 Å and 2 Hg at 2.94 Å", "Br2": "2 Hg at 2.53 and 3.25 Å and 1 Mg at 2.77 Å"}, "shortest_distances_of_other_pairs_Å": {"Hg–Hg": 3.74, "Mg–Hg": 3.83}, "lowest_mixture_of_other_formulas": [{"formula": "HgBr2", "space_group": "Cmc2_1", "share_of_atoms": 0.667, "formation_energy_eV_per_atom": -0.542, "structure_is_from": "the Materials Project"}, {"formula": "MgBr2", "space_group": "P-3m1", "share_of_atoms": 0.333, "formation_energy_eV_per_atom": -1.71, "structure_is_from": "the Materials Project"}], "energy_above_that_mixture_meV_per_atom": 45}, "notes_on_the_results": {"notes": ["DFT reaches this structure both by itself and after a learned potential has taken the relaxation's first steps. No distortion of lower symmetry was looked for, except any that an order of spins or orbitals brings, so the crystal may be unstable against one.", "The crystal's relaxation began in space group C2/c with 18 atoms in the primitive cell, and ended within 0.03 Å of the higher symmetry of space group C2/m.", "Through its 6 Br, Mg shares edges with 4 Hg, and corners with 4 Hg. Through its 6 Br, Hg shares edges with 2 Mg and 3 Hg, and corners with 2 Mg.", "The strongest bonds, judged by their lengths, form chains, and the shortest contact between those is Hg–Br at 3.25 Å.", "No moments survive from a start with parallel spins.", "The band gap is indirect, from the zone-boundary point k = (0, 0, 0.5) to Γ. The least direct gap lies at a point near k = (0.06, 0, 0.04). Here k is in the reciprocal axes of the conventional cell."]}, "run_times": {"relaxation_and_ground_state": ["The learned potential PET-MAD, first guess at the structure, which DFT may not use (18 atoms): 16 s on 4 vCPUs (AMD EPYC).", "r²SCAN+rVV10 single point, 2 runs (18 atoms, 18 k-points, spin-polarised): 12 to 15 s each on 16 vCPUs (Intel Xeon).", "r²SCAN+rVV10 single point, 2 runs (9 atoms): 10 s (3×3×3 k-mesh) and 22 s (36 k-points, spin-polarised) on 4 vCPUs (Intel Xeon).", "r²SCAN+rVV10 relaxation, 7 runs: from 5 s (9 atoms, 36 k-points, 2 steps) to 39 s (18 atoms, 12 k-points, 13 steps) on 16 vCPUs (Intel Xeon), summing to 2.0 min.", "r²SCAN+rVV10 single point with band energies (9 atoms, 36 k-points, bands at 64 k-points): 10 s on 16 vCPUs (Intel Xeon).", "r²SCAN+rVV10 single point with band energies, 2 runs (9 atoms, 36 k-points): 16 s (bands at 21 k-points) and 17 s (bands at 15 k-points) on 4 vCPUs (Intel Xeon).", "r²SCAN+rVV10+SOC single point with band energies (9 atoms, 3×3×3 k-mesh, bands at 12 k-points): 17 s on 16 vCPUs (Intel Xeon).", "Together these used 52 vCPU-minutes."]}}